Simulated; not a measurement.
{"formula": "Ti3RhGa2", "space_group": "P4/mmm", "property": "magnetic moments under pressure", "method": {"name": "r²SCAN, from cells of slightly less and more volume with the shape and atoms relaxed, at 0 K", "program": "dft", "known_error": "In our tests of r²SCAN on three strongly magnetic metals, the net moment's fall with pressure was within 12% of the measured one in two of them, but three times too small in YFe₂, and in 29 crystals whose d ln m/d ln V was 1 or more, another meta-GGA found no magnetic order in half, and typically differed by a factor of two in the rest."}, "caution": "The crystal's structure or ground state is in some doubt; see the notes after the results.", "structure": {"cell": {"a": 2.848, "c": 11.352}, "sites": [["Ti", "1a", 0, 0, 0], ["Ti", "2g", 0, 0, 0.3453], ["Rh", "1d", 0.5, 0.5, 0.5], ["Ga", "2h", 0.5, 0.5, 0.1714]], "relaxed_in": "r²SCAN", "starting_structure": "a calculated one from the Alexandria database"}, "values": {"log_moment_slope_with_log_volume": 3.3, "hydrostatic_bulk_modulus_GPa": 141}, "ground_state": {"method": "r²SCAN", "program": "dft", "energy_above_hull_meV_per_atom": 69, "magnetic_order": "antiferromagnetic", "kind_of_order_is_decided_in_this_method": false}, "notes_on_the_results": {"notes": ["With 2% less and more volume (steps of 0.02 in ln V), and the shape and atoms relaxed, in the same magnetic order, the pressure changes by +2.94 and −2.70 GPa, which is a bulk modulus of 141 GPa. Each 1% of volume changes a by 0.31% and c by 0.37%.", "The integral of the spin density's size, which is 0.15 μB per atom, changes by −6.70% when squeezed and by +6.50% when stretched, so d ln m/d ln V is 3.30.", "The remaining notes are on the crystal's structure and ground state.", "The magnetic order is undecided, since the lowest states are too close to rank with confidence. DFT often gives a metal weak moments that the real one lacks, so this one's may not be real.", "In its magnetic order, a distortion strains the crystal by up to 0.2%, which is averaged out in the structure that is given."]}, "run_times": {"this_property": ["r²SCAN relaxation in a fixed cell, 8 runs (12 atoms, 432 k-points, spin-polarised): from 22 s to 65 s (both of those: 2 steps) on 16 vCPUs, summing to 5.6 min."]}}